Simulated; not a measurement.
{"formula": "Na6PbO5", "space_group": "I4mm", "property": "lattice thermal conductivity", "of": {"temperature_K": 600}, "method": {"name": "the phonons' Boltzmann equation with three-phonon, four-phonon and isotope scattering, and wave-like tunnelling between branches, on forces from r²SCAN", "program": "The DFT code, phono3py 4.13 and FourPhonon 1.3, with our own scripts for the force constants", "known_error": "In our tests near 300 K, some in PBEsol, crystals that were too anharmonic for this method or had imaginary modes came out at 0.3 to 4 times the measured value."}, "notes": ["The crystal is taken as perfectly ordered, and any mixing of its elements on one kind of site, as in a solid solution, would usually lower the conductivity, and greatly if their masses differ widely.", "An element's sites are numbered in the order in which the structure lists them.", "Wavevectors q are in the reciprocal axes of the conventional cell.", "The vibrations are calculated without spin–orbit coupling, which can shift them with such heavy atoms.", "The remaining notes are on the crystal's structure and ground state.", "The gap in r²SCAN is typically 20 to 30% too narrow, by our tests."], "caution": "Some of these results are doubtful; see the notes after them.", "structure": {"cell": {"a": 7.71, "c": 5.522}, "sites": [["Na", "4b", 0, 0.5, 0], ["Na", "8c", 0.1986, 0.1986, 0.098], ["Pb", "2a", 0, 0, 0.6578], ["O", "2a", 0, 0, 0.2748], ["O", "8d", 0.2725, 0, 0.7603]], "relaxed_in": "r²SCAN", "starting_structure": "a calculated one from the Materials Project"}, "values": {"conductivity_W_per_m_K": null}, "ground_state": {"method": "r²SCAN", "program": "dft", "energy_above_hull_meV_per_atom": 0, "magnetic_order": "none"}, "notes_on_the_results": {"notes": ["The conductivity isn't settled, since in displacements as large as thermal motion's at 600 K the cubic forces are 30.0% of the harmonic ones, and we trust force constants of the lattice at rest only up to 30%. The fitted force constants give no imaginary phonon.", "Its phonons' widths are on average 11.0% of their frequencies, where we trust this perturbation theory only up to 8%. The solution itself came to 1.62 W/(m K), as a mean over directions. That and the figures below may be far off, and count as no values. In our tests, crystals that were too anharmonic mostly came out at 0.4 to 0.9 times their measured conductivities, but CuI at 4 times. The force constants were fitted to the forces in 118 randomly displaced supercells, with Born charges found by perturbation theory with r²SCAN.", "By direction, the solution came to 1.65 W/(m K) in the plane of a and b, and 1.56 along c.", "The heat capacity is 2.91 MJ/(m³ K). In displacements as large as classical thermal motion's, the cubic forces are 30% of the harmonic ones. The strongest bonds set that figure, which says little of a loosely held atom. Over all the modes, most of which carry little heat, the phonons' widths are on average 11.0% of their frequencies. Four-phonon collisions make 14% of the scattering of those that carry the heat.", "Half of the heat is carried by phonons below 56 cm⁻¹, and nine tenths below 200, in a spectrum that reaches 566 and whose widest gap runs from 400 to 440. Half is carried by free paths of over 8.3 nm, in modes that hold 0.75% of the heat capacity. Half is carried by phonons that are faster than 2.7 km/s, and half by those that live longer than 2.8 ps. These medians follow whichever modes still carry the heat, so more scattering can raise them.", "By frequency, in steps of 50 cm⁻¹ from zero, the shares of the heat are 44, 38, 5, 4, 3 and 3%, with 4% above 300. By branch, counted from the lowest at each wavevector, the first 6 carry 25, 29, 27, 1, 1 and 1%, and the other 30 together 15%.", "These are the 8 modes with the largest shares of the heat on this mesh of 882 wavevectors, each with its number of equivalent wavevectors, its frequency, speed and lifetime, and their joint share: branch 3 at q = (1/7, 0, 0), ×4, 32 cm⁻¹, 5.1 km/s, 8.0 ps, 4.0%; branch 2 at q = (1/7, 0, 0), ×4, 21 cm⁻¹, 3.3 km/s, 17 ps, 3.7%; branch 3 at q = (1/7, 0, 1/9), ×8, 45 cm⁻¹, 4.8 km/s, 4.4 ps, 3.5%; branch 1 at q = (1/7, 0, 1/9), ×8, 25 cm⁻¹, 2.7 km/s, 12 ps, 3.2%; branch 2 at q = (1/7, 0, 1/9), ×8, 27 cm⁻¹, 3.0 km/s, 8.5 ps, 2.7%; branch 2 at q = (1/7, 1/7, 1/9), ×8, 31 cm⁻¹, 2.8 km/s, 10 ps, 2.5%; branch 3 at q = (1/7, 1/7, 0), ×4, 48 cm⁻¹, 5.2 km/s, 5.3 ps, 2.4%; branch 1 at q = (1/7, 0, 0), ×4, 18 cm⁻¹, 2.8 km/s, 16 ps, 2.4%. The modes nearest Γ also stand for the longer waves that the mesh misses, so their shares, and those of the lowest frequencies, depend on the mesh.", "It would be 12% higher without four-phonon scattering, the same with one isotope of each element, and the same by relaxation times, which treat every collision as resisting the flow. Tunnelling between modes gives 36% of it, or 0.58 W/(m K), which is left out of the shares of the heat above. Our own correction for the longest sound waves, which phono3py's mesh samples poorly, gives 8% of the conductivity. In grains of 100 nm, whose walls scatter every phonon, it is 1.48 W/(m K), or 91% as much. That includes 0.58 W/(m K) of tunnelling, which was calculated again with the walls' scattering added to the modes' widths. Of the heat in those grains, tunnelling aside, half is carried below 62 cm⁻¹ and nine tenths below 216, and the lowest three branches carry 79%. With tunnelling, the conductivity within such a grain is 1.51 W/(m K) along a, 1.51 along b and 1.43 along c. Tunnelling isn't calculated again for the mean values without four-phonon scattering and with one isotope of each element, but is held at 0.58 W/(m K).", "By the fitted force constants, the lowest optical mode at Γ is 118 cm⁻¹, moving the atoms mostly along c, with 100% of its kinetic energy on Na (100% on Na2); and the lowest mode of the waves that double the cell, at q = (1/2, 1/2, 0), is 70 cm⁻¹, moving the atoms mostly perpendicular to c, with 68% of its kinetic energy on Pb, 17% on Na (16% on Na2) and 15% on O (10% on O2). A mode can be low because its atoms are heavy, so these shares needn't show which atom is held most loosely.", "At 600 K its phonons are strongly damped. Heat then also shifts their frequencies, which is left out, and can change the value by a third or more.", "A separate calculation of its harmonic spectrum, by frozen waves, found no imaginary mode at its own wavevectors."]}, "run_times": {"this_property": ["Drawing of randomly displaced supercells: 2 s on 4 vCPUs (AMD EPYC).", "r²SCAN single point, 100 runs: from 6 s (48 atoms, 9 k-points) to 24 s (60 atoms, 3×3×3 k-mesh) on 16 vCPUs (AMD EPYC), summing to 17 min.", "r²SCAN single point, 22 runs (36 atoms): from 13 s (9 k-points) to 18 s (12 k-points) on 4 vCPUs (AMD EPYC), summing to 5.9 min.", "r²SCAN DFPT permittivity and Born charges with their ground state (12 atoms, 96 k-points, further k-points of its own for the field's response): 21 s on 16 vCPUs (AMD EPYC).", "phono3py and FourPhonon, phonon Boltzmann transport with three-phonon scattering and randomly sampled four-phonon processes, after a fit of force constants to given forces (12 atoms, 882 three-phonon q-points): 5.0 min on 16 vCPUs (AMD EPYC).", "Together these used 6.3 vCPU-hours."]}}